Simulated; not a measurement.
{"formula": "VRhSi", "space_group": "Pnma", "property": "magnetic moments under pressure", "method": {"name": "r²SCAN, from cells of slightly less and more volume with the shape and atoms relaxed, at 0 K", "program": "dft", "known_error": "In our tests of r²SCAN on three strongly magnetic metals, the net moment's fall with pressure was within 12% of the measured one in two of them, but three times too small in YFe₂, and in 29 crystals whose d ln m/d ln V was 1 or more, another meta-GGA found no magnetic order in half, and typically differed by a factor of two in the rest."}, "notes": ["r²SCAN can give V, Cr or Mn moments that are too large, or that the real metal lacks, and may then make it far too soft. In one test, on ten metals in which a third or more of the atoms were of those elements and had at least 1 μB, three bulk moduli were 24 to 43% below the measured ones, and the rest within 18%.", "The remaining notes are on the crystal's structure and ground state.", "r²SCAN can give a metal moments that are too large, or that the real one lacks, and can choose the wrong order.", "r²SCAN's large moments on V made several metals' volumes over 5% too large in our tests."], "structure": {"cell": {"a": 6.027, "b": 3.86, "c": 7.093}, "sites": [["V", "4c", 0.026, 0.25, 0.1862], ["Rh", "4c", 0.1531, 0.25, 0.5604], ["Si", "4c", 0.2613, 0.25, 0.8804]], "relaxed_in": "r²SCAN", "starting_structure": "a calculated one from the Open Quantum Materials Database"}, "values": {"log_moment_slope_with_log_volume": 1.69, "hydrostatic_bulk_modulus_GPa": 187}, "ground_state": {"method": "r²SCAN", "program": "dft", "energy_above_hull_meV_per_atom": 0, "magnetic_order": "antiferromagnetic"}, "notes_on_the_results": {"notes": ["With 2% less and more volume (steps of 0.02 in ln V), and the shape and atoms relaxed, in the same magnetic order, the pressure changes by +3.90 and −3.56 GPa, which is a bulk modulus of 187 GPa. Each 1% of volume changes a by 0.43%, b by 0.33% and c by 0.24%.", "The integral of the spin density's size, which is 0.77 μB per atom, changes by −3.43% when squeezed and by +3.31% when stretched, so d ln m/d ln V is 1.69."]}, "run_times": {"this_property": ["r²SCAN relaxation in a fixed cell, 8 runs (12 atoms, 540 k-points, spin-polarised): from 27 s (1 step) to 69 s (4 steps) on 16 vCPUs (AMD EPYC), summing to 6.1 min."]}}